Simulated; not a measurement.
{"formula": "LiY3GeS7", "space_group": "P6_3", "property": "spin–orbit splittings at the band edges", "method": {"name": "r²SCAN with spin–orbit coupling", "program": "dft", "known_error": "In our tests on 11 semiconductors with no atom heavier than tellurium, r²SCAN's split-off energies were typically 5% under the measured ones (in Carrier and Wei, arXiv:cond-mat/0403409), while its gaps are usually too narrow, and its spin splittings have had only one test against measurement (Sakano et al., arXiv:1205.3005)."}, "notes": ["The bands, and so the gap, were made self-consistent with spin–orbit coupling, with no atom moved.", "Coordinates of k are in the reciprocal axes of the conventional cell.", "The remaining notes are on the crystal's structure and ground state.", "The gap in r²SCAN is typically 20 to 30% too narrow, by our tests."], "values": {"r²SCAN_gap_without_the_coupling_eV": 2.52, "r²SCAN_gap_with_the_coupling_eV": 2.48, "valence_top_at": "near k = (0, 0, 0.08)", "conduction_bottom_at": "near k = (0, 0, 0.35)", "valence_spin_splitting_meV": 58, "valence_spin_splitting_coefficient_α_eV_Å": 0.39, "conduction_spin_splitting_meV": 2}, "structure": {"cell": {"a": 9.752, "c": 5.941}, "sites": [["Li", "2a", 0, 0, 0], ["Y", "6c", 0.1429, 0.3605, 0.203], ["Ge", "2b", "1/3", "2/3", 0.627], ["S", "2b", "1/3", "2/3", -0.0025], ["S", "6c", 0.1021, 0.2485, 0.7716], ["S", "6c", 0.0966, 0.5734, 0.4691]], "relaxed_in": "r²SCAN", "starting_structure": "a guess, made by putting other elements into another crystal's structure, and relaxing or resizing it with learned potentials"}, "ground_state": {"method": "r²SCAN", "program": "dft", "energy_above_hull_meV_per_atom": 0, "magnetic_order": "none"}, "notes_on_the_results": {"notes": ["Without the coupling, neither edge is a threefold level that lies clear of the other bands, so no split-off energy is given.", "Spins at the valence edge: the band's two branches lie 58 meV apart. The edge lies 0.088 Å⁻¹ from Γ, where time reversal makes them meet, and 17 meV higher than the band there. Near Γ they part by 2αk, with a linear coefficient α of 0.39 eV Å along [0 0 1] and next to nothing across it. The spins keep mostly to one axis, along [0 0 1]. Their component along it makes up 100% of their squared length, with each direction of k weighted by its splitting squared. Rashba's pattern makes up 0% of the spins' squared length, with the same weights.", "Spins at the conduction edge: the band's two branches lie 2.4 meV apart. The edge lies 0.154 Å⁻¹ from A, where time reversal makes them meet, and 260 meV lower than the band there. That is more than the splitting, so the edge has been moved by something else, and no linear coefficient describes it."]}, "run_times": {"this_property": ["r²SCAN+SOC single point with band energies (24 atoms, 36 k-points, with a search for the band edges over many further k-points): 43 s on 16 vCPUs (AMD EPYC)."]}}